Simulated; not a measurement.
{"formula": "HfMn2", "space_group": "P6_3/mmc", "property": "relaxed structure and ground state", "method": {"name": "RPBE", "program": "dft", "in_general": "The crystal is relaxed with density functional theory in a plane-wave PAW code, using RPBE, a GGA functional, with spin. DFT starts from a learned potential's guess (PET-MAD or PET-OMat) where that lies near the starting structure, and from the starting structure too where the guess goes far. A few collinear magnetic orders are tried wherever a moment survives, and the relaxation keeps the starting symmetry unless such an order lowers it. All this is at 0 K, for perfectly ordered crystals, without zero-point energy, spin–orbit coupling, a Hubbard U or long-range dispersion forces."}, "values": {"volume_Å3_per_atom": 14.76, "density_g_per_cm3": 10.82, "formation_energy_eV_per_atom": -0.24, "band_gap_eV": 0.0, "magnetic_order": "antiferromagnetic", "net_spin_moment_μB_per_formula_unit": 0.0, "largest_atomic_spin_moment_μB": 1.55}, "structure": {"cell": {"a": 4.989, "c": 8.216}, "sites": [["Hf", "4f", "1/3", "2/3", 0.064], ["Mn", "2a", 0, 0, 0], ["Mn", "6h", 0.83, 0.66, 0.25]], "relaxed_in": "RPBE", "starting_structure": "a measured one from the Crystallography Open Database", "before_relaxation": {"space_group": "P6_3/mmc", "cell": {"a": 4.995, "c": 8.213}, "sites": [["Hf", "4f", "1/3", "2/3", 0.063], ["Mn", "2a", 0, 0, 0], ["Mn", "6h", 0.833, 0.666, 0.25]]}}, "measured": ["Measured at an unlisted temperature: a = 4.995 Å and c = 8.213 Å (Wernick and Haszko, Journal of Physics and Chemistry of Solids 18, 207, 1961; COD 1523075). The relaxed volume is 0.2% smaller. In the measured cell, the relaxed fractional coordinates put every atom within 0.03 Å of its measured place."], "notes_on_the_results": {"notes": ["Relaxed HfMn₂: space group P6_3/mmc, 12 atoms in the primitive cell, 14.76 Å³ per atom, 10.82 g/cm³", "Neighbours: Hf has 12 Mn (9 at 2.93 and 3 at 2.94 Å) and 4 Hf (1 at 3.06 and 3 at 3.07 Å). Mn1 has 6 Mn at 2.52 Å and 6 Hf at 2.93 Å [icosahedron]. Mn2 has 6 Mn (2 at 2.45, 2 at 2.52 and 2 at 2.54 Å) and 6 Hf (4 at 2.93 and 2 at 2.94 Å) [icosahedron].", "Formation energy: −0.240 eV per atom, from hcp Hf (space group P6_3/mmc) and α-Mn (space group I-43m, taken as ferrimagnetic, unlike the real metal).", "Magnetism: antiferromagnetic, with no net moment. Spins are opposed in 2/3 of the Mn2–Mn2 pairs at 2.45 Å and in half of the Mn1–Mn2 pairs at 2.52 Å. The moments within atomic spheres, whose radii are about 0.4 of each atom's shortest bond and so grow with it, are Mn1 ±1.55; Mn2 ±1.54 and ±1.30 μB.", "This is the lowest state found from 32 collinear starts. On the structure relaxed from parallel spins, rougher runs with fewer k-points give the states these energies in meV per Mn, by the share of pairs that are opposed: this order (2/3 of Mn2–Mn2 at 2.41 Å, half of Mn1–Mn2 at 2.52 Å and none of Mn2–Mn2 at 2.53 Å), −1.0; parallel (0.6 to 1.4 μB on Mn), 0; 2/3 of Mn2–Mn2 at 2.41 Å, all of Mn1–Mn2 at 2.52 Å and none of Mn2–Mn2 at 2.53 Å, +7.7. With each relaxed and with the full k-points, this state lies 10.9 meV per Mn below parallel spins. The list leaves out further states, from +10.0 up.", "This order strains the crystal by up to 1.3% and shifts atoms by up to 0.03 Å, which is averaged out in the structure above.", "Band gap (RPBE): none, so it is a metal. The density of states at the Fermi level, averaged over about 0.1 eV, is 0.99 per eV per atom."]}, "run_times": {"this_calculation": ["RPBE single point, 11 runs (12 atoms): from 7 s (75 k-points, spin-polarised) to 96 s (600 k-points, spin-polarised) on 4 vCPUs, summing to 6.3 min.", "RPBE single point, 7 runs (spin-polarised): from 14 s (24 atoms, 120 k-points, light settings) to 2.4 min (24 atoms, 300 k-points) on 16 vCPUs, summing to 6.3 min.", "RPBE relaxation, 7 runs (spin-polarised): from 15 s (12 atoms, 320 k-points, 5 steps) to 2.4 min (24 atoms, 128 k-points, 11 steps) on 16 vCPUs, summing to 6.3 min.", "RPBE single point, 11 runs (12 atoms, spin-polarised, light settings): from 27 s (192 k-points) to 11 min (245 k-points) on 4 vCPUs, summing to 44 min.", "RPBE single point, 14 runs (spin-polarised, light settings): from 73 s (24 atoms, 120 k-points) to 7.5 min (12 atoms, 245 k-points) on 16 vCPUs, summing to 45 min.", "RPBE single point, with its SCF unconverged, 2 runs (12 atoms, 245 k-points, spin-polarised, light settings): 6.0 to 6.2 min each on 4 vCPUs (AMD EPYC).", "RPBE single point with band energies (24 atoms, 300 k-points, bands at 137 k-points, spin-polarised): 3.2 min on 16 vCPUs (Intel Xeon).", "Together these used 21 vCPU-hours."]}}